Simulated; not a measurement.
{"material": "amorphous SiO₂/largely crystalline HfO₂ with an oxide layer of 75% Y and 25% Ga", "family": "dipole layers between amorphous silica and largely crystalline hafnia", "design": {"dopant": "Ga", "codopant": "Y", "share": 75}, "added_cations_1e14_per_cm2": {"Ga": 1.81, "Y": 5.44}, "method": "Learned potentials made this structure. NEP89 quenched the two films, and PET-MAD relaxed them, and then, with every mass set to 25 u, melted the middle of the stack at 5000 K, held it at 3200 K for 4.5 ps, cooled it to 1400 K in 9 ps and then to 100 K, and relaxed it. r²SCAN at 500 eV (PAW, Γ point, dipole correction) then relaxed it for up to 12 steps, towards 0.12 eV/Å. Atoms tagged 0 stayed where the potentials put them, and those tagged 2 moved as one body. The undoped stacks' and crystalline oxides' values were calculated beforehand in the DFT code, with the same PAW files. A threshold shift is the vacuum step of a blank, which is the same stack with a layer of HfO₂, less this stack's.", "check_against_measurements": "This method missed its check: for six elements, differences between mean shifts were 0.32 V off, where 0.25 was allowed and predicting no change gives 0.44. That supports a large change's direction, and not its size. The other quantities are unchecked. No measured shift was compared for Ga. Measured with Y alone, in other stacks: −0.14 V for 0.1 nm of its oxide, and −0.22 V for 0.7 nm (Zheng et al., IEEE Transactions on Electron Devices, 2022).", "limits": "There is no silicon channel, gate metal or fixed charge, and the layer was put at the interface by hand. The potentials have no explicit long-range electrostatics. PET-MAD's energies favour large dipoles more than r²SCAN's do, so it probably exaggerates differences between layers. The slab's free faces can set its gap. The melt's height is fixed by an assumed volume for each oxide, which the added thickness mostly repeats.", "note": "This is one small glass. Its step scatters from glass to glass by 0.6 to 1.2 V, depending on the layer, so only the mean of many is a prediction. A state's shares are as the DFT code divides it among the atoms, and another division would give other shares.", "zero_of_the_shifts": "The blank only adds HfO₂ to HfO₂, which should shift nothing, yet its vacuum step lies 0.26 ± 0.05 V from that of the stack with no layer, for an unknown cause. So the zero of these shifts is unsure by about that much, and those from the blank were mostly more negative than the measured ones. This layer's mean shift is negative from the blank and positive from the stack with no layer, so the calculation doesn't show which way it moves a threshold.", "threshold_shift_of_all_cells_V": {"mean": -0.229, "standard_error": 0.067, "cells": 128, "mean_from_the_stack_with_no_layer": 0.036}, "r2SCAN": {"vacuum_step_hafnia_less_silica_eV": -1.132, "slab_gap_eV": 4.154, "highest_filled_state_shares": {"O": 0.95, "Si": 0.0, "Hf": 0.02, "Y": 0.0, "Ga": 0.03}, "lowest_empty_state_shares": {"O": 0.57, "Si": 0.02, "Hf": 0.14, "Y": 0.11, "Ga": 0.15}, "threshold_shift_V": 0.116, "largest_force_left_eV_per_angstrom": 0.252, "dopants": {"Ga": {"effective_coordination_number": 4.06, "oxygen_bond_angstrom": 1.887, "share_of_its_oxygens_on_Si": 0.0, "share_of_its_oxygens_on_Hf": 0.75}, "Y": {"effective_coordination_number": 5.61, "oxygen_bond_angstrom": 2.275, "share_of_its_oxygens_on_Si": 0.3, "share_of_its_oxygens_on_Hf": 0.7}}, "Si_O_Si_bridges": 43, "oxygens_on_one_Si": 10, "O_O_bonds": 0}, "structure_from_the_learned_potentials": {"cell_angstrom": [10.5, 10.5, 29.0], "elements": "O Si O O O Si Si Si Si O O Si O O O O Si O O O O O O Si O Si O O O O O Si O O O O Si O O Si O O Si O Si Si O O O Si Si Si Si O Si Si O Si O O O Si Si O O O O O O O O O O Hf O O O Hf Hf Hf O O O Hf O O O O Hf Hf Hf Hf O Hf Hf O O O O O Hf Hf O O O Hf Hf Hf O O O O O O O Hf O O O O O O O Hf O O Hf Hf Hf O O Hf O O O O Hf O O O O O O Hf Y O O Ga O Y O O Y Y Y O O O O Y O O Ga O", "tags": "10011101111111000001100011010111011110101011100001010001110100000111000122221112212121111111212211222121222122221112111221121212211122112211221211111111111111111111", "positions_angstrom": [[2.684, 0.863, 12.518], [4.524, 10.298, 5.816], [1.972, 4.996, 6.362], [3.052, 10.233, 9.913], [2.186, 5.821, 10.456], [1.321, 2.992, 10.778], [3.104, 3.962, 6.933], [7.662, 4.834, 12.453], [5.433, 9.897, 11.228], [8.529, 8.426, 10.911], [8.71, 3.808, 13.183], [0.034, 9.622, 13.019], [1.08, 1.396, 10.5], [7.36, 4.455, 10.89], [4.598, 0.019, 7.455], [3.506, 0.895, 5.153], [0.924, 6.164, 6.828], [7.426, 4.479, 6.21], [9.435, 8.549, 8.526], [9.959, 6.453, 10.377], [6.937, 10.048, 11.876], [1.912, 10.171, 6.758], [0.801, 6.593, 8.397], [9.848, 1.529, 6.161], [0.353, 10.408, 14.399], [9.426, 4.128, 14.627], [3.828, 8.836, 5.592], [4.984, 0.958, 11.476], [4.62, 3.964, 6.266], [0.494, 4.044, 9.815], [4.61, 5.194, 10.919], [8.878, 7.458, 9.686], [3.237, 8.404, 8.111], [4.042, 2.796, 13.343], [9.746, 5.758, 14.614], [10.049, 8.136, 13.449], [2.043, 0.217, 11.11], [7.57, 10.186, 7.41], [6.405, 4.942, 13.494], [2.565, 8.672, 6.637], [9.349, 0.002, 12.349], [9.697, 3.078, 6.567], [4.258, 1.256, 12.894], [4.398, 7.026, 14.335], [8.989, 6.975, 13.825], [2.15, 1.126, 6.036], [9.974, 0.565, 7.474], [9.91, 5.659, 6.444], [6.497, 2.114, 6.797], [3.384, 4.739, 10.02], [7.138, 0.727, 6.226], [8.39, 9.996, 11.174], [8.919, 4.444, 6.916], [8.658, 4.427, 8.534], [4.135, 9.626, 8.739], [7.322, 4.926, 9.325], [5.462, 9.458, 9.654], [0.728, 5.684, 9.763], [6.092, 4.233, 8.412], [1.156, 9.529, 11.82], [2.488, 2.455, 6.932], [8.942, 10.105, 8.292], [6.124, 3.7, 6.868], [1.508, 7.546, 6.154], [8.492, 1.073, 5.381], [8.326, 6.322, 12.494], [8.609, 0.255, 9.764], [7.557, 6.573, 9.259], [3.309, 4.565, 8.398], [6.03, 0.002, 5.281], [0.724, 1.404, 5.304], [2.904, 3.252, 10.516], [3.594, 2.817, 22.029], [5.344, 3.933, 22.31], [0.097, 5.344, 21.828], [5.337, 5.304, 23.779], [1.743, 9.413, 19.971], [7.128, 0.371, 19.773], [5.193, 3.263, 18.11], [7.097, 1.35, 23.419], [7.095, 0.094, 21.838], [8.838, 4.213, 20.117], [1.843, 0.054, 23.791], [1.941, 2.833, 14.055], [7.092, 8.068, 22.02], [5.963, 1.914, 16.954], [8.793, 1.425, 19.354], [0.125, 9.626, 17.856], [3.629, 5.778, 19.778], [3.734, 0.565, 19.768], [0.026, 5.628, 19.707], [0.986, 0.265, 16.217], [3.582, 5.344, 21.828], [0.115, 0.297, 19.617], [8.848, 3.932, 22.313], [8.841, 5.307, 23.78], [3.682, 7.292, 18.327], [5.208, 4.276, 20.054], [8.85, 0.055, 23.79], [5.345, 0.055, 23.793], [5.342, 9.185, 22.32], [1.784, 3.008, 18.647], [3.591, 0.093, 21.836], [3.2, 4.503, 18.118], [0.097, 2.817, 22.03], [3.588, 6.595, 23.414], [1.845, 3.935, 22.316], [1.755, 8.077, 18.301], [0.096, 0.095, 21.832], [0.09, 8.069, 22.023], [5.348, 2.497, 23.839], [1.837, 7.748, 23.843], [7.022, 4.304, 18.123], [3.956, 9.899, 18.231], [5.522, 1.611, 19.676], [3.596, 1.348, 23.419], [4.973, 4.66, 16.402], [7.73, 7.501, 14.746], [1.797, 1.485, 20.005], [1.847, 2.497, 23.847], [5.342, 7.745, 23.841], [7.031, 9.67, 18.199], [5.451, 6.828, 19.963], [7.089, 6.598, 23.409], [0.232, 4.279, 18.186], [7.087, 5.343, 21.824], [7.09, 5.593, 19.709], [8.842, 9.185, 22.316], [0.096, 1.346, 23.42], [1.08, 3.305, 12.337], [1.814, 6.718, 19.907], [5.405, 8.359, 18.479], [7.098, 2.818, 22.026], [8.838, 7.747, 23.84], [4.741, 8.815, 12.157], [1.834, 4.201, 20.258], [1.84, 9.185, 22.317], [3.59, 8.068, 22.029], [0.092, 7.012, 18.126], [5.374, 9.528, 20.24], [1.841, 5.305, 23.79], [8.846, 2.498, 23.846], [8.75, 6.726, 19.882], [0.09, 6.599, 23.413], [4.414, 0.567, 16.346], [2.275, 6.745, 16.38], [0.437, 1.637, 17.757], [3.485, 7.924, 15.697], [6.944, 6.954, 17.835], [4.324, 5.096, 13.069], [4.87, 0.343, 14.112], [8.396, 3.987, 15.885], [8.783, 8.229, 18.319], [6.85, 5.566, 16.003], [5.852, 8.699, 13.987], [5.094, 8.802, 16.185], [2.305, 9.308, 16.337], [3.494, 1.968, 18.126], [8.939, 9.513, 20.165], [8.916, 3.135, 17.979], [0.161, 3.152, 14.95], [2.673, 4.541, 14.676], [3.197, 5.182, 16.323], [2.423, 1.501, 15.575]]}, "structure_after_r2SCAN": {"cell_angstrom": [10.5, 10.5, 29.0], "elements": "O Si O O O Si Si Si Si O O Si O O O O Si O O O O O O Si O Si O O O O O Si O O O O Si O O Si O O Si O Si Si O O O Si Si Si Si O Si Si O Si O O O Si Si O O O O O O O O O O Hf O O O Hf Hf Hf O O O Hf O O O O Hf Hf Hf Hf O Hf Hf O O O O O Hf Hf O O O Hf Hf Hf O O O O O O O Hf O O O O O O O Hf O O Hf Hf Hf O O Hf O O O O Hf O O O O O O Hf Y O O Ga O Y O O Y Y Y O O O O Y O O Ga O", "tags": "10011101111111000001100011010111011110101011100001010001110100000111000122221112212121111111212211222121222122221112111221121212211122112211221211111111111111111111", "positions_angstrom": [[2.748, 0.998, 12.38], [4.524, 10.298, 5.816], [1.972, 4.996, 6.362], [3.086, 10.263, 9.874], [2.166, 5.816, 10.478], [1.304, 2.996, 10.622], [3.104, 3.962, 6.933], [7.73, 4.918, 12.375], [5.401, 9.872, 11.196], [8.563, 8.449, 10.888], [8.822, 3.915, 13.031], [0.036, 9.776, 12.916], [1.112, 1.409, 10.306], [7.366, 4.5, 10.849], [4.598, 0.019, 7.455], [3.506, 0.895, 5.153], [0.924, 6.164, 6.828], [7.426, 4.479, 6.21], [9.435, 8.549, 8.526], [9.944, 6.431, 10.363], [6.903, 9.974, 11.859], [1.912, 10.171, 6.758], [0.801, 6.593, 8.397], [9.848, 1.529, 6.161], [0.372, 10.691, 14.199], [9.51, 4.292, 14.473], [3.828, 8.836, 5.592], [5.038, 0.972, 11.301], [4.62, 3.964, 6.266], [0.532, 4.054, 9.637], [4.642, 5.273, 10.803], [8.881, 7.461, 9.672], [3.237, 8.404, 8.111], [4.112, 2.958, 13.093], [9.917, 5.89, 14.407], [10.088, 8.298, 13.376], [2.068, 0.295, 11.019], [7.57, 10.186, 7.41], [6.47, 4.983, 13.402], [2.565, 8.672, 6.637], [9.305, 0.095, 12.261], [9.697, 3.078, 6.567], [4.346, 1.413, 12.7], [4.795, 6.976, 14.585], [9.065, 7.1, 13.731], [2.15, 1.126, 6.036], [9.974, 0.565, 7.474], [9.91, 5.659, 6.444], [6.497, 2.114, 6.797], [3.378, 4.768, 9.998], [7.138, 0.727, 6.226], [8.347, 10.009, 11.133], [8.919, 4.444, 6.916], [8.658, 4.427, 8.534], [4.135, 9.626, 8.739], [7.316, 4.952, 9.291], [5.447, 9.357, 9.65], [0.726, 5.687, 9.744], [6.092, 4.233, 8.412], [1.168, 9.644, 11.744], [2.488, 2.455, 6.932], [8.942, 10.105, 8.292], [6.124, 3.7, 6.868], [1.508, 7.546, 6.154], [8.492, 1.073, 5.381], [8.327, 6.434, 12.439], [8.555, 0.273, 9.732], [7.556, 6.597, 9.22], [3.309, 4.565, 8.398], [6.03, 0.002, 5.281], [0.724, 1.404, 5.304], [2.904, 3.285, 10.501], [3.428, 3.352, 21.644], [5.179, 4.469, 21.925], [-0.068, 5.879, 21.443], [5.172, 5.84, 23.394], [1.644, 9.947, 19.622], [6.878, 0.93, 19.281], [5.13, 3.632, 18.028], [6.931, 1.886, 23.034], [6.929, 0.63, 21.453], [8.668, 4.734, 19.745], [1.678, 0.59, 23.406], [1.97, 2.945, 13.78], [6.926, 8.603, 21.636], [6.309, 2.11, 17.36], [8.649, 1.923, 19.139], [-0.036, 10.066, 17.569], [3.428, 6.262, 19.392], [3.495, 1.032, 19.423], [-0.138, 6.089, 19.321], [0.986, 0.62, 15.991], [3.417, 5.88, 21.443], [-0.101, 0.805, 19.284], [8.682, 4.468, 21.928], [8.675, 5.843, 23.395], [3.502, 7.774, 17.822], [5.07, 4.789, 19.725], [8.684, 0.59, 23.405], [5.179, 0.591, 23.408], [5.176, 9.721, 21.935], [1.649, 3.486, 18.267], [3.426, 0.628, 21.451], [3.111, 4.98, 17.777], [-0.069, 3.353, 21.646], [3.422, 7.131, 23.029], [1.679, 4.47, 21.932], [1.543, 8.592, 18.031], [-0.07, 0.631, 21.447], [-0.075, 8.605, 21.638], [5.182, 3.033, 23.454], [1.671, 8.283, 23.458], [6.866, 4.795, 17.795], [3.867, 10.416, 17.849], [5.21, 2.128, 19.638], [3.43, 1.884, 23.034], [4.877, 4.492, 16.046], [7.825, 7.65, 14.667], [1.628, 2.015, 19.653], [1.682, 3.033, 23.462], [5.177, 8.281, 23.456], [6.87, 10.075, 17.804], [5.221, 7.318, 19.612], [6.924, 7.134, 23.024], [0.062, 4.695, 17.847], [6.922, 5.879, 21.439], [6.938, 6.135, 19.342], [8.677, 9.721, 21.931], [-0.069, 1.882, 23.035], [0.925, 3.264, 12.151], [1.667, 7.226, 19.574], [5.262, 8.819, 18.165], [6.933, 3.354, 21.641], [8.672, 8.283, 23.455], [4.672, 8.87, 12.198], [1.695, 4.718, 19.86], [1.675, 9.721, 21.932], [3.424, 8.604, 21.644], [-0.047, 7.452, 17.749], [5.227, 10.021, 19.854], [1.676, 5.841, 23.405], [8.68, 3.034, 23.461], [8.603, 7.23, 19.5], [-0.075, 7.135, 23.028], [4.61, 1.04, 16.118], [2.219, 6.875, 15.79], [0.318, 2.043, 17.442], [3.474, 8.143, 15.712], [6.74, 7.382, 17.517], [4.416, 5.236, 12.937], [5.042, 0.616, 13.941], [8.356, 4.25, 15.619], [8.62, 8.684, 17.914], [6.644, 5.78, 15.698], [5.927, 8.842, 13.952], [4.973, 9.239, 15.919], [2.101, 9.5, 16.158], [3.421, 2.444, 17.771], [8.76, 10.0, 19.762], [8.718, 3.535, 17.704], [0.239, 3.298, 14.817], [2.661, 4.701, 14.258], [3.226, 5.386, 15.888], [2.537, 1.689, 15.323]]}, "run_times": ["melt and quench of 2 cells with the learned potential PET-MAD, 64 runs (164 atoms): 2,831 to 5,038 s each on 4 vCPUs (AMD EPYC, Intel Xeon).", "r²SCAN relaxation, 128 runs (164 atoms): 103 to 878 s each on 16 vCPUs (AMD EPYC, Intel Xeon).", "HSE06 single point, 4 runs (164 atoms): 434 to 702 s each on 16 vCPUs (AMD EPYC, Intel Xeon)."]}